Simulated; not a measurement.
{"formula": "Tl4Bi3MnS8", "space_group": "R-3m", "property": "relaxed structure and formation energy", "method": {"name": "r²SCAN+rVV10", "program": "dft"}, "notes": ["A learned potential took the relaxation's first steps, and DFT finished it. No distortion of lower symmetry was looked for, except any that an order of spins or orbitals brings, so the crystal may be unstable against one.", "The hull is built from a list of measured and predicted phases of these elements, in the same method. Most of those were relaxed by a learned potential and then loosely by DFT, which in a few left the potential's cell as it was.", "In our tests the cohesive energies of 22 transition metals missed by 0.4 eV per atom on average, and a compound carries its elements' errors in proportion.", "Without spin–orbit coupling, which lowers free atoms of Tl, Pb, Bi and Po, the cohesive energy is too high.", "The states at the Fermi level are averaged over about 0.1 eV.", "A label such as Tl1 counts that element's sites, in the structure's order.", "Our list of phases has no other structure of this formula, so none was compared.", "Without a U, r²SCAN+rVV10 can turn an insulating sulfide or selenide with moments into a metal, as r²SCAN did GaV₄S₈ in our tests, though most such metals had no gap in HSE06 either.", "r²SCAN+rVV10 can give a metal moments that are too large, or that the real one lacks, and can choose the wrong order."], "structure": {"cell": {"a": 8.025, "c": 21.576}, "sites": [["Tl", "3a", 0, 0, 0], ["Tl", "9e", 0.5, 0, 0], ["Bi", "9d", 0.5, 0, 0.5], ["Mn", "3b", 0, 0, 0.5], ["S", "6c", 0, 0, 0.2404], ["S", "18h", 0.1566, 0.8434, 0.5687]], "relaxed_in": "r²SCAN+rVV10", "before_relaxation": {"source": "a calculated one from the Alexandria database", "space_group": "R-3m", "cell": {"a": 8.085, "c": 22.116}, "sites": [["Tl", "3a", 0, 0, 0], ["Tl", "9e", 0.5, 0, 0], ["Bi", "9d", 0.5, 0, 0.5], ["Mn", "3b", 0, 0, 0.5], ["S", "6c", 0, 0, 0.2388], ["S", "18h", 0.152, 0.848, 0.5656]]}}, "values": {"formation_energy_eV_per_atom": -0.528, "energy_above_hull_meV_per_atom": 35, "cohesive_energy_eV_per_atom": 3.35, "band_gap_eV": 0.0, "states_at_fermi_level_per_eV_per_atom": 0.29, "unenhanced_sommerfeld_coefficient_mJ_per_K2_per_mol_of_atoms": 0.68, "density_g_per_cm3": 7.27, "volume_Å3_per_atom": 25.07, "magnetic_order": "ferromagnetic", "kind_of_order_is_decided_in_this_method": true, "net_moment_μB_per_formula_unit": 4.31, "formation_energy_with_spin_orbit_eV_per_atom": -0.434, "band_gap_with_spin_orbit_eV": 0.0, "states_at_fermi_level_with_spin_orbit_per_eV_per_atom": 0.31, "dimensions_of_bonding": 3, "is_polar": false, "nearest_neighbours_Å": {"Mn–S": 2.63, "Bi–S": 2.81, "Tl–S": 3.06}, "neighbours": {"Tl1": "6 S at 3.24 Å [TlS₆ octahedron, angles 82 to 98°]", "Tl2": "6 S (2 at 3.06 and 4 at 3.09 Å) [TlS₆ octahedron, angles 75 to 105°]", "Bi": "6 S at 2.81 Å [BiS₆ octahedron, angles 82 to 98°]", "Mn": "6 S at 2.63 Å [MnS₆ octahedron]", "S1": "3 Bi at 2.81 Å and 3 Tl at 3.06 Å", "S2": "1 Mn at 2.63 Å, 2 Bi at 2.81 Å and 3 Tl (2 at 3.09 and 1 at 3.24 Å)"}, "lowest_mixture_of_other_formulas": [{"formula": "TlBiS2", "space_group": "R-3m", "share_of_atoms": 0.583, "formation_energy_eV_per_atom": -0.502, "structure_is_from": "the Materials Project"}, {"formula": "Tl4Bi2S5", "space_group": "Pnma", "share_of_atoms": 0.229, "formation_energy_eV_per_atom": -0.49, "structure_is_from": "the Materials Project"}, {"formula": "TlMn3S5", "space_group": "C2/m", "share_of_atoms": 0.188, "formation_energy_eV_per_atom": -0.845, "structure_is_by_analogy": true}], "energy_above_that_mixture_meV_per_atom": 35}, "notes_on_the_results": {"notes": ["The values with spin–orbit coupling rest on a further run, with no atom moved and the spins started along c. All the others leave it out. In our tests on four compounds of Pb, formation energies lay 0.12 eV per atom below measured enthalpies on average without the coupling, and 0.03 below with it. The coupling's change in the states at the Fermi level is only rough, above all near a band's edge, since its tetrahedra aren't corrected for the bands' curvature.", "Through its 6 S, Tl1 shares edges with 6 Tl and 6 Bi, and corners with 6 Mn. Through its 6 S, Tl2 shares edges with 6 Tl, 4 Bi and 2 Mn, and corners with 6 Bi. Through its 6 S, Bi shares edges with 6 Tl, 4 Bi and 2 Mn, and corners with 6 Tl. Through its 6 S, Mn shares edges with 6 Tl and 6 Bi, and corners with 6 Tl.", "The formation energy is relative to hcp Tl, rhombohedral Bi, antiferromagnetic δ-Mn (lower in r²SCAN+rVV10 than its usual form) and orthorhombic S₈."], "on_the_method": {"known_error": "On compounds with a large volume per atom in our tests, it missed measured formation enthalpies by 0.06 eV per atom and volumes by 1.7% on average. Its competing phases and elements may have used any of our builds. Put on one zero, their energies agreed within 0.13 meV per atom in nine of ten, but about one magnetic run in fifty ended in another state."}}, "run_times": {"relaxation_and_ground_state": ["The learned potential PET-OMat, first guess at the structure, which DFT may not use (16 atoms): 11 s on 4 vCPUs (AMD EPYC).", "r²SCAN+rVV10 single point, 2 runs (16 atoms, 3×3×3 k-mesh, spin-polarised): 13 s (light settings) and 17 s on 4 vCPUs (Intel Xeon).", "r²SCAN+rVV10 single point, 10 runs (spin-polarised, light settings): from 4 s (16 atoms, 3×3×3 k-mesh) to 88 s (64 atoms, 64 k-points) on 16 vCPUs, summing to 4.0 min.", "r²SCAN+rVV10 relaxation, 4 runs (spin-polarised): from 34 s (16 atoms, 700 k-points, 2 steps) to 2.8 min (32 atoms, 280 k-points, 2 steps) on 16 vCPUs (Intel Xeon), summing to 6.5 min.", "r²SCAN+rVV10 single point with band energies (16 atoms, 700 k-points, bands at 65 k-points, spin-polarised): 69 s on 16 vCPUs (Intel Xeon).", "r²SCAN+rVV10 single point with density of states (16 atoms, 4×4×4 k-mesh, 8×8×8 k-mesh for the density of states, spin-polarised): 24 s on 16 vCPUs (Intel Xeon).", "r²SCAN+rVV10+SOC single point with density of states (16 atoms, 4×4×4 k-mesh, 8×8×8 k-mesh for the density of states): 77 s on 16 vCPUs (Intel Xeon).", "Together these used 3.6 vCPU-hours."]}}